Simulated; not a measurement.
{"formula": "Ca6In5Ge", "space_group": "Cmmm", "property": "electric field gradients and quadrupole couplings", "method": {"name": "r²SCAN", "program": "dft", "known_error": "In our tests on 74 crystals, 83 quadrupole couplings of various elements lay typically 10% from the measured ones, and within 25% four times in five, though small ones can be far off."}, "notes": ["Spin–orbit coupling is left out, which can move the gradients at and beside In. In our tests it moved some heavy elements' by next to nothing, and Bi's in Bi₂Se₃ by over half."], "caution": "Some of these results are doubtful; see the notes after them.", "values": {"sites": null}, "structure": {"cell": {"a": 5.413, "b": 16.436, "c": 7.388}, "sites": [["Ca", "4k", 0, 0, 0.2642], ["Ca", "8n", 0, 0.3426, 0.2554], ["In", "2b", 0.5, 0, 0], ["In", "4i", 0, 0.1728, 0], ["In", "4j", 0, 0.1807, 0.5], ["Ge", "2c", 0.5, 0, 0.5]], "relaxed_in": "r²SCAN", "starting_structure": "a calculated one from the Alexandria database"}, "ground_state": {"method": "r²SCAN", "program": "dft", "energy_above_hull_meV_per_atom": 49, "magnetic_order": "none"}, "notes_on_the_results": {"notes": ["The gradients are for atoms at rest. Vzz is the tensor's principal value of largest size, in 10²¹ V/m², and η its asymmetry. C_Q is the size of eQVzz/h, for ¹¹⁵In, which has spin 9/2 and Q = +772 mb (Stone, IAEA, INDC(NDS)-0833, 2021). A site's number counts its element's sites in the structure's order. None is given as a value, since a gradient at In didn't settle.", "At In1, Vzz = +5.84 along c and η = 0.17, so ¹¹⁵In has C_Q = 109 MHz and its highest NQR line at 18.1 MHz. A coarser mesh of k-points changes it by 8%.", "The gradient at In2 didn't settle, since its Vzz of about −0.85 changes by 0.43 on a coarser mesh of k-points.", "The gradient at In3 didn't settle, since its Vzz of about +1.18 changes by 0.33 on a coarser mesh of k-points.", "By Löwdin's projections, In1's p orbital along the axis of Vzz holds 0.72 electrons, and the two across it 0.83 each on average. These counts move charge from anions to cations, so they compare only between sites with like neighbours, and to about 0.03 electron. In our tests an imbalance of under 0.2 electron followed the gradient poorly.", "Vzz at other sites: Ca1 −0.97, Ca2 +0.44, Ge +5.77.", "At another element's site that isn't called unsure, a coarser mesh of k-points may change the gradient by up to a quarter, or by 0.04 × 10²¹ V/m² where it is small."]}, "run_times": {"this_property": ["r²SCAN single point with electric field gradients, 2 runs (12 atoms): 10 s (270 k-points) and 15 s (576 k-points) on 16 vCPUs (AMD EPYC).", "r²SCAN single point (12 atoms, 270 k-points): 13 s on 16 vCPUs (AMD EPYC).", "Together these used 10 vCPU-minutes."]}}